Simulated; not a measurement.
{"formula": "KB21H18", "space_group": "C2", "property": "Bader charges", "method": {"name": "r²SCAN, with Bader's analysis of the density", "program": "our DFT code", "known_error": "In our tests on over 100 crystals, our DFT code's and VASP's mean charges of an element differed by 0.01 e in the median, and by about 0.3 e at most, in perchlorates, where our DFT code's match a calculation with all the electrons."}, "notes": ["Sites are numbered by element in the order of the structure's list, and are given only where an element's atoms differ by 0.05 e or more.", "A Bader charge is not an oxidation state: in a salt it's usually smaller, and in an alloy it also counts how the atoms share the space.", "Our own script averages the atoms' charges, and gives any maximum of the density on a bond between two like atoms of a non-metal or metalloid to those atoms.", "The remaining notes are on the crystal's structure and ground state.", "The gap in r²SCAN is typically 20 to 30% too narrow, by our tests."], "values": {"mean_charges_e": {"K": 0.9, "B": 0.48, "H": -0.61}, "charges_of_unlike_sites_e": {"B1": 0.67, "B2": 0.6, "B3": 0.57, "B4": 0.64, "B5": 0.58, "B6": -0.3, "B7": 0.62, "B8": 0.6, "B9": -0.29, "B10": 0.6, "B11": 0.57, "B12": 0.58, "B13": 0.55, "B14": 0.66, "B15": 0.69, "B16": 0.59, "B17": 0.67, "B18": 0.68, "B19": 0.57, "B20": 0.59, "B21": -0.29}, "mean_basin_volumes_Å3": {"K": 22.7, "B": 6.6, "H": 11.3}}, "structure": {"cell": {"a": 12.555, "b": 7.132, "c": 16.903, "beta": 95.56}, "sites": [["K", "2a", 0, -0.03, 0], ["K", "2b", 0, 0.2034, 0.5], ["B", "4c", 0.0197, 0.7564, 0.7096], ["B", "4c", 0.0359, 0.7834, 0.6093], ["B", "4c", 0.0477, 0.5541, 0.6532], ["B", "4c", 0.0717, 0.6978, 0.8393], ["B", "4c", 0.0984, 0.9474, 0.6796], ["B", "4c", 0.1187, 0.5752, 0.75], ["B", "4c", 0.1231, 0.465, 0.8456], ["B", "4c", 0.1332, 0.6286, 0.5805], ["B", "4c", 0.1513, 0.8218, 0.7663], ["B", "4c", 0.1606, 0.6372, 0.9205], ["B", "4c", 0.1632, 0.0997, 0.1755], ["B", "4c", 0.164, 0.8659, 0.5963], ["B", "4c", 0.1764, 0.8574, 0.8714], ["B", "4c", 0.1863, 0.494, 0.6608], ["B", "4c", 0.2087, 0.3362, 0.1821], ["B", "4c", 0.2104, 0.218, 0.0921], ["B", "4c", 0.2363, 0.4323, 0.791], ["B", "4c", 0.2382, 0.8984, 0.6876], ["B", "4c", 0.2402, 0.1916, 0.3678], ["B", "4c", 0.2425, 0.9818, 0.108], ["B", "4c", 0.2478, 0.1609, 0.2632], ["H", "4c", 0.0192, 0.4369, 0.3597], ["H", "4c", 0.018, 0.7298, 0.15], ["H", "4c", 0.0425, 0.8267, 0.4316], ["H", "4c", 0.0656, 0.7806, 0.2692], ["H", "4c", 0.067, 0.1039, 0.6845], ["H", "4c", 0.0658, 0.3371, 0.8565], ["H", "4c", 0.071, 0.0657, 0.1788], ["H", "4c", 0.1246, 0.629, 0.983], ["H", "4c", 0.1292, 0.5558, 0.5168], ["H", "4c", 0.1576, 0.005, 0.9], ["H", "4c", 0.1495, 0.2735, 0.0388], ["H", "4c", 0.1489, 0.4618, 0.1866], ["H", "4c", 0.1575, 0.1683, 0.3954], ["H", "4c", 0.1835, 0.9703, 0.5445], ["H", "4c", 0.2057, 0.8576, 0.0672], ["H", "4c", 0.1979, 0.5192, 0.3059], ["H", "4c", 0.2153, 0.3404, 0.6489], ["H", "4c", 0.2415, 0.7826, 0.2313]], "relaxed_in": "r²SCAN", "starting_structure": "a measured one from the Crystallography Open Database"}, "ground_state": {"method": "r²SCAN", "program": "our DFT code", "energy_above_hull_meV_per_atom": 0, "magnetic_order": "none"}, "notes_on_the_results": {"notes": ["The basins leave out 3% of the cell, where the density is under 0.001 electrons per bohr³."]}, "run_times": {"this_property": ["Our DFT code, r²SCAN single point with Bader charges (80 atoms, 64 k-points): 1.9 min on 16 vCPUs (AMD EPYC)."]}}